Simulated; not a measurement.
{"formula": "LiCuVO4", "space_group": "Imma", "property": "altermagnetism and spin splitting", "method": {"name": "r²SCAN+U (U = 3 eV on Cu and 1 eV on V)", "program": "dft", "known_error": "Its classing of a given order agreed with a second analysis for all 137 antiferromagnets in our tests, so it is as sure as the calculated order and structure."}, "notes": ["These values belong to the calculated collinear order, which may well not be the real one, and another order would have others.", "In the calculated order, spins are opposed in half of the Cu–Cu pairs at 2.88 Å. The real crystal's pattern can be another.", "The remaining notes are on the crystal's structure and ground state.", "In our tests on ten oxides and oxychlorides of divalent Cu, the gap in r²SCAN with a U missed measured ones by 0.4 eV on average, and was from 1.0 too narrow to 0.4 too wide.", "r²SCAN+U can choose the wrong magnetic order, or give one to a crystal that really has none."], "caution": "The crystal's structure or ground state is in some doubt; see the notes after the results.", "structure": {"cell": {"a": 5.647, "b": 5.76, "c": 8.74}, "sites": [["Li", "4c", 0.25, 0.25, 0.25], ["Cu", "4a", 0, 0, 0], ["V", "4e", 0, 0.25, 0.6167], ["O", "8h", 0, 0.0142, 0.7273], ["O", "8i", 0.2378, 0.25, -0.0008]], "relaxed_in": "r²SCAN+U (U = 3 eV on Cu and 1 eV on V)", "starting_structure": "a measured one from the Crystallography Open Database"}, "values": {"is_altermagnet": false, "largest_spin_moment_within_a_sphere_μB": 0.71, "best_other_order_less_best_altermagnet_meV_per_magnetic_atom": -8.5}, "measured": ["Measured: ordered moment 0.31 μB (orthorhombically distorted inverse spinel, single crystal, for Cu, elastic neutron diffraction)."], "ground_state": {"method": "r²SCAN+U", "program": "dft", "energy_above_hull_meV_per_atom": 1, "magnetic_order": "antiferromagnetic"}, "notes_on_the_results": {"notes": ["It isn't an altermagnet, since a translation takes one spin's atoms to the other's, which makes the two spins' bands the same at every k-point. Of the orders that were searched, the best altermagnet lies 8.5 meV per Cu higher. That compares the best order of each sort on the structure and k-points of the search's rougher runs, and so leaves out what each gains by relaxing.", "The remaining notes are on the crystal's structure and ground state.", "Learned potentials relaxed some other structures of this formula and put them higher, and DFT didn't calculate them, so one may still be lower."]}}